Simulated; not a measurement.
{"formula": "Rb3Sm2TbTe6", "space_group": "C2/m", "property": "relaxed structure and formation energy", "method": {"name": "r²SCAN+rVV10", "program": "our DFT code"}, "notes": ["A learned potential took the relaxation's first steps, and DFT finished it. No distortion of lower symmetry was looked for, except any that an order of spins or orbitals brings, so the crystal may be unstable against one.", "The values with spin–orbit coupling rest on a further run, with no atom moved. All the others leave it out. In our tests on six compounds, our DFT code and VASP differed by 0.01 eV per atom on average in the coupling's effect on the formation energy.", "The hull is built from a list of measured and predicted phases of these elements, in the same method. Most of those were relaxed by a learned potential and then loosely by DFT, which in a few left the potential's cell as it was.", "A label such as Rb1 counts that element's sites, in the structure's order.", "The formation energy is relative to bcc Rb, rhombohedral Sm, hcp Tb (taken without spin, though weak 5d moments would lower that metal by about 20 meV per atom in r²SCAN with 4f frozen) and trigonal Te.", "Our list of phases has no other structure of this formula, so none was compared.", "Sm and Tb are calculated as trivalent, with their 4f electrons held in the core, so those moments and levels are left out. Their PAW files are pslibrary's, regenerated with an added f projector that was set by agreement with VASP.", "Holding 4f in the core leaves false steps in formation energy from one lanthanide to the next. The energy above the hull mostly cancels these steps. A frozen 4f shell overstates the lanthanides' contraction. In our r²SCAN tests against measured cells, insulators' volumes were typically 2% too large with Pr or Nd and 1 to 2% too small with Dy to Tm, against 0.5% too large with Y, La or Lu. Sm's empty 4f level may really lie below the conduction band, and narrow the gap.", "The gap in r²SCAN+rVV10 is typically 20 to 30% too narrow, by our tests.", "With spin–orbit coupling a gap in r²SCAN+rVV10 is usually too narrow, so it needn't be nearer the real one than the gap without.", "Its values with spin–orbit coupling are our DFT code's without it, plus the changes that VASP finds in r²SCAN, since our DFT code can't add it with our PAW files that hold 4f electrons in the core."], "structure": {"cell": {"a": 7.854, "b": 13.603, "c": 8.839, "beta": 107.23}, "sites": [["Rb", "2a", 0, 0, 0], ["Rb", "4g", 0, 0.3321, 0], ["Sm", "4h", 0, 0.1665, 0.5], ["Tb", "2d", 0, 0.5, 0.5], ["Te", "4i", 0.2387, 0, 0.7049], ["Te", "8j", 0.2329, 0.3351, 0.7044]], "relaxed_in": "r²SCAN+rVV10", "before_relaxation": {"source": "a calculated one from the Alexandria database", "space_group": "C2/m", "cell": {"a": 7.937, "b": 13.747, "c": 8.964, "beta": 107.17}, "sites": [["Rb", "2a", 0, 0, 0], ["Rb", "4g", 0, 0.3323, 0], ["Sm", "4h", 0, 0.1665, 0.5], ["Tb", "2d", 0, 0.5, 0.5], ["Te", "4i", 0.2378, 0, 0.7022], ["Te", "8j", 0.2321, 0.3352, 0.7019]]}}, "values": {"formation_energy_eV_per_atom": -1.665, "energy_above_hull_meV_per_atom": 0, "band_gap_eV": 1.54, "gap_is_direct": false, "least_direct_gap_eV": 2.11, "density_g_per_cm3": 5.46, "volume_Å3_per_atom": 37.58, "magnetic_order_without_4f_moments": "none", "formation_energy_with_spin_orbit_eV_per_atom": -1.65, "band_gap_with_spin_orbit_eV": 1.24, "least_direct_gap_with_spin_orbit_eV": 2.0, "dimensions_of_bonding": 3, "is_polar": false, "nearest_neighbours_Å": {"Tb–Te": 3.11, "Sm–Te": 3.15, "Rb–Te": 3.61}, "neighbours": {"Rb1": "6 Te (4 at 3.61 and 2 at 3.63 Å) [RbTe₆ octahedron, angles 77 to 103°]", "Rb2": "6 Te (4 at 3.61 and 2 at 3.63 Å) [RbTe₆ octahedron, angles 77 to 103°]", "Sm": "6 Te at 3.15 Å [SmTe₆ octahedron, angles 86 to 93°]", "Tb": "6 Te at 3.11 Å [TbTe₆ octahedron]", "Te1": "1 Tb at 3.11 Å, 2 Sm at 3.15 Å and 3 Rb (2 at 3.61 and 1 at 3.63 Å)", "Te2": "1 Tb at 3.11 Å, 2 Sm at 3.15 Å and 3 Rb (2 at 3.61 and 1 at 3.63 Å)"}, "lowest_mixture_of_other_formulas": [{"formula": "RbSmTe2", "space_group": "R-3m", "share_of_atoms": 0.667, "formation_energy_eV_per_atom": -1.669, "structure_is_from": "the Materials Project"}, {"formula": "RbTbTe2", "space_group": "P6_3/mmc", "share_of_atoms": 0.333, "formation_energy_eV_per_atom": -1.654, "structure_is_by_analogy": true}], "energy_above_that_mixture_meV_per_atom": -1}, "notes_on_the_results": {"notes": ["Through its 6 Te, Sm shares edges with 3 Sm and 3 Tb. Through its 6 Te, Tb shares edges with 6 Sm. That count leaves out Rb.", "No moments survive from a start with parallel spins.", "The band gap is indirect, from Γ to the zone-boundary point k = (0, 1, 0). The least direct gap lies at a point near k = (0, 0.89, 0). Here k is in the reciprocal axes of the conventional cell.", "In VASP's r²SCAN, the gap with spin–orbit coupling is 1.28 eV, against 1.58 eV without it. Its band edges weren't searched for again with spin–orbit coupling, so its gap with that may be too wide."], "on_the_method": {"known_error": "On compounds with a large volume per atom in our tests, it missed measured formation enthalpies by 0.06 eV per atom and volumes by 1.7% on average. Its competing phases and elements may have used any of our builds. Put on one zero, their energies agreed within 0.13 meV per atom in nine of ten, but about one magnetic run in fifty ended in another state."}}, "run_times": {"relaxation_and_ground_state": ["The learned potential PET-OMat, first guess at the structure, which DFT may not use (12 atoms): 6 s on 4 vCPUs (Intel Xeon).", "Our DFT code, r²SCAN+rVV10 single point (12 atoms, 3×3×3 k-mesh, spin-polarised): 32 s on 4 vCPUs (Intel Xeon).", "Our DFT code, r²SCAN+rVV10 relaxation, 2 runs (12 atoms): 17 s (3×3×3 k-mesh, 6 steps) and 18 s (100 k-points, 2 steps) on 16 vCPUs (Intel Xeon).", "Our DFT code, r²SCAN+rVV10 single point with band energies, 3 runs (12 atoms, 3×3×3 k-mesh): from 11 s (bands at 43 k-points) to 17 s (bands at 66 k-points) on 16 vCPUs (Intel Xeon), summing to 40 s.", "Our DFT code, r²SCAN+rVV10 single point with band energies (12 atoms, 3×3×3 k-mesh, bands at 15 k-points): 55 s on 4 vCPUs (Intel Xeon)."]}}